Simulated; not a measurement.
{"formula": "BaGa2GeSe6", "space_group": "P1", "property": "Seebeck coefficient against doping and temperature", "of": {"carriers": "electrons"}, "method": {"name": "Boltzmann equation at a constant relaxation time, on HSE06's bands with spin–orbit coupling, as our own script fitted them to its levels and r²SCAN's", "program": "The DFT code and BoltzTraP2 26.3.1", "known_error": "In our only tests with gaps over 1 eV in r²SCAN, on three oxides and TiCoSb, whose gaps reach 2.2 eV, it fell short of all 14 measured coefficients, typically by a third."}, "notes": ["BoltzTraP2 interpolated the bands from 618 k-points that symmetry leaves distinct, and misses further points near the edges by about 1 meV.", "Each mass is that of one parabolic band with as many electrons and the same conductivity or Seebeck coefficient.", "The values without an axis are for grains of all orientations side by side. In so low a symmetry the axes are the conductivity's principal ones, which are found anew at each doping and temperature.", "While one sign of carrier conducts, the coefficient depends on how the relaxation time changes with energy, and not on its length. The second set of values has scattering in proportion to the density of states, which in doped crystals missed measurements by more, nearly always falling short, and sometimes had the wrong sign.", "The highest power factor is sought among the dopings of 10¹⁷ to 10²¹ per cm³ that give the coefficient the carriers' own sign, and leave the Fermi level within 0.5 eV of the gap.", "Doping only moves the Fermi level in the static crystal's bands, which is crude at 10²¹ per cm³. Phonon drag and polarons are left out, and whether the crystal can be so doped or so heated isn't calculated.", "The remaining notes are on the crystal's structure and ground state.", "The gap in r²SCAN+rVV10 is typically 20 to 30% too narrow, by our tests."], "values": {"net_doping_per_cm3": [1e+18, 1e+19, 1e+20, 1e+21], "seebeck_coefficient_microvolt_per_K": {"300 K": [-596, -398, -207, -61], "600 K": [-677, -478, -282, -103], "900 K": [-716, -517, -320, -126]}, "seebeck_coefficient_with_scattering_by_density_of_states_microvolt_per_K": {"300 K": [-532, -337, -162, -16], "600 K": [-623, -425, -230, -54], "900 K": [-668, -470, -273, -86]}, "seebeck_coefficient_by_axis_microvolt_per_K": {"best conducting": {"300 K": [-589, -392, -200, -48], "600 K": [-663, -465, -268, -90], "900 K": [-702, -504, -306, -115]}, "second": {"300 K": [-603, -405, -215, -73], "600 K": [-691, -493, -297, -114], "900 K": [-728, -529, -331, -134]}, "third": {"300 K": [-628, -430, -237, -86], "600 K": [-714, -516, -319, -129], "900 K": [-745, -547, -348, -148]}}, "conductivity_over_relaxation_time_1e18_per_ohm_m_s": {"300 K": [0.033, 0.33, 3.3, 26], "600 K": [0.028, 0.28, 2.8, 23], "900 K": [0.023, 0.23, 2.3, 19]}, "conductivity_over_relaxation_time_by_axis_1e18_per_ohm_m_s": {"best conducting": {"300 K": [0.067, 0.67, 6.5, 45], "600 K": [0.053, 0.53, 5.1, 38], "900 K": [0.04, 0.4, 3.9, 30]}, "second": {"300 K": [0.024, 0.24, 2.4, 23], "600 K": [0.022, 0.22, 2.2, 20], "900 K": [0.02, 0.2, 1.9, 17]}, "third": {"300 K": [0.0089, 0.09, 0.94, 11], "600 K": [0.01, 0.1, 1.0, 10], "900 K": [0.0098, 0.098, 0.98, 9.2]}}, "fermi_level_above_the_conduction_band_bottom_eV": {"300 K": [-0.11, -0.05, 0.02, 0.15], "600 K": [-0.28, -0.17, -0.04, 0.13], "900 K": [-0.48, -0.3, -0.12, 0.1]}, "conductivity_mass_in_electron_masses": {"300 K": [0.84, 0.85, 0.86, 1.1], "600 K": [0.99, 0.99, 1.0, 1.2], "900 K": [1.2, 1.2, 1.2, 1.5]}, "seebeck_mass_in_electron_masses": {"300 K": [2.2, 2.2, 2.2, 2.1], "600 K": [2.1, 2.1, 2.0, 1.9], "900 K": [1.9, 1.9, 1.8, 1.6]}, "highest_power_factor_over_relaxation_time_1e10_W_per_m_K2_s": {"300 K": 15, "600 K": 30, "900 K": 35}, "doping_at_that_power_factor_per_cm3": {"300 K": 2e+20, "600 K": 4e+20, "900 K": 5e+20}, "seebeck_coefficient_at_that_power_factor_microvolt_per_K": {"300 K": -159, "600 K": -170, "900 K": -186}, "gap_of_these_bands_eV": 2.68}, "structure": {"cell": {"a": 6.482, "b": 6.543, "c": 6.621, "alpha": 99.33, "beta": 102.23, "gamma": 99.08}, "sites": [["Ba", "1a", 0, 0, 0], ["Ga", "1a", 0.5412, 0.394, 0.8313], ["Ga", "1a", 0.806, 0.5329, 0.4162], ["Ge", "1a", 0.389, 0.8206, 0.5576], ["Se", "1a", 0.1259, 0.5893, 0.2783], ["Se", "1a", 0.2496, 0.1347, 0.5843], ["Se", "1a", 0.4455, 0.7372, 0.8956], ["Se", "1a", 0.5755, 0.2554, 0.1467], ["Se", "1a", 0.7219, 0.881, 0.4672], ["Se", "1a", 0.8866, 0.4474, 0.7573]], "relaxed_in": "r²SCAN+rVV10", "starting_structure": "a calculated one from the Materials Project"}, "ground_state": {"method": "r²SCAN+rVV10", "program": "dft", "energy_above_hull_meV_per_atom": 0, "magnetic_order": "none"}, "notes_on_the_results": {"notes": ["The bands are r²SCAN's, corrected by a fit to HSE06's own levels at 40 k-points. Near the edges the fit misses a point that is left out of it by about 4 meV, on average.", "The bands have a gap of 2.68 eV, against a gap of 2.19 eV in r²SCAN with spin–orbit coupling.", "Within 0.3 eV of their bottom, the conduction bands have minima at a point near k = (0.33, 0.33, −0.48) (2 valleys, in one spin–orbit branch), at a point near k = (0.2, 0.42, −0.45) (2 valleys, in one spin–orbit branch, 0.03 eV higher), at Γ (one valley, 0.11 eV higher), at the zone-boundary point k = (0, 0.5, 0) (one valley, 0.12 eV higher) and further off at other points. Here k is in the reciprocal axes of the conventional cell. Valleys with a barrier of under 15 meV between them count as one. Where the coupling parts the spins, a valley that is named for a point may lie beside it."]}, "run_times": {"this_property": ["r²SCAN single point (10 atoms, 48 k-points): 21 s on 4 vCPUs (AMD EPYC).", "r²SCAN single point (10 atoms, 168 k-points): 16 s on 16 vCPUs (AMD EPYC).", "r²SCAN single point with band energies (10 atoms, 48 k-points, bands at 154 k-points): 21 s on 16 vCPUs (AMD EPYC).", "r²SCAN single point with band energies, 2 runs (10 atoms, 48 k-points): 25 s (bands at 30 k-points) and 26 s (bands at 44 k-points) on 4 vCPUs (AMD EPYC).", "r²SCAN+SOC single point with band energies, 10 runs (10 atoms, 48 k-points): from 26 s (bands at 10 k-points) to 81 s (bands at 102 k-points) on 16 vCPUs (AMD EPYC), summing to 9.6 min.", "Gaussian-process model of a hybrid's correction to the bands, 3 runs: 5 to 8 s each on 4 vCPUs (AMD EPYC), summing to 20 s.", "HSE06+SOC single point with band energies, 3 runs (10 atoms, 18 k-points, light settings): from 3.0 min to 3.4 min (both of those: bands at 9 k-points) on 16 vCPUs (AMD EPYC), summing to 9.8 min.", "BoltzTraP2, band interpolation and Boltzmann transport (10 atoms, 16 bands, 618 irreducible k-points): 15 s on 4 vCPUs (AMD EPYC).", "BoltzTraP2, band interpolation and search for valleys (10 atoms, 16 bands, 618 irreducible k-points): 9 s on 4 vCPUs (AMD EPYC).", "Together these used 5.5 vCPU-hours."]}}